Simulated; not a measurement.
{"formula": "HfPtAu", "space_group": "I4mm", "property": "optical response and colour of a metal", "method": {"name": "r²SCAN", "program": "dft", "known_error": "In our tests on 21 metals, its reflectance near 633 nm missed the measured one by 4 percentage points in the median, but by 19 to 28 in copper, TiN and AuAl₂, and in an earlier test by 38 in VN."}, "notes": ["The spectrum is that of independent particles, without local fields or spin–orbit coupling. The free electrons' damping isn't calculated, but taken as 0.1 eV. The transitions between bands are smeared by 0.1 eV, and their lifetimes, which would smooth peaks and dips, are left out.", "A reflectance is a flat surface's at normal incidence, and the colour is that of its mirror reflection in daylight. They and ε are means over polarisations. The film is free-standing and has that mean ε, and the sunlight is AM1.5G. The sphere is far smaller than the wavelength, and a value for a range is a mean over photon energy. The dip is the lowest clear local minimum from 390 to 750 nm, and its place is only rough.", "r²SCAN puts the filled d bands of Au too high, so any transitions from them begin too low, in a true metal by some tenths of an eV.", "The lowest plasmon is taken as the first energy at which ε₁ rises through zero with an ε₂ under 2, or under 5 if that zero is sharp. The strongest peak of energy loss can lie far higher. Over 8 eV ε₁ often grazes zero, so the plasmon can be many eV wide, and another zero could have counted. Its energy hasn't been tested against measurement."], "values": {"unscreened_plasma_energy_of_free_electrons_eV": 4.68, "least_unscreened_plasma_energy_over_polarisations_eV": 4.14, "polarisation_of_plasmon_and_onset": "across c", "lowest_plasmon_eV": 11.68, "interband_onset_eV": 0.74, "reflectance_percent": {"450 nm": 45, "550 nm": 38, "633 nm": 34, "650 nm": 35}, "permittivity_at_633_nm": {"ε1": 9.7, "ε2": 8.2}, "dip_in_reflectance": {"wavelength_nm": 630, "reflectance_percent": 34}, "interband_ε2": {"0.5 eV": 0.15, "0.75 eV": 2.0, "1 eV": 4.1, "1.25 eV": 6.6, "1.5 eV": 13, "2 eV": 7.9, "3 eV": 15, "5 eV": 17}, "colour_CIELAB": {"L*": 68, "a*": -2, "b*": -8, "C*": 8}, "sunlight_absorbed_by_an_opaque_piece_percent": 56, "daylight_through_a_10_nm_film_percent": 37, "width_of_hyperbolic_range_eV": 0.0, "absorption_of_a_small_sphere_in_water_um2_per_um3": {"400 to 700 nm": 8.1, "700 to 1350 nm": 7.0}, "mean_interband_ε2_from_800_to_2500_nm": 5.0}, "structure": {"cell": {"a": 3.496, "c": 8.687}, "sites": [["Hf", "2a", 0, 0, 0], ["Pt", "2a", 0, 0, 0.3478], ["Au", "2a", 0, 0, 0.6722]], "relaxed_in": "r²SCAN", "starting_structure": "a calculated one from the Open Quantum Materials Database"}, "ground_state": {"method": "r²SCAN", "program": "dft", "energy_above_hull_meV_per_atom": 6, "magnetic_order": "none"}, "notes_on_the_results": {"notes": ["The free electrons' plasma energy is 4.68 eV (4.9 across c and 4.1 along c). The plasmon is given for light polarised across c, where the crystal conducts best. That polarisation's ε₁ first rises through zero at 1.03 eV, but with an ε₂ of 5.7 that is too damped to count as a plasmon. The lowest zero that is sharp, or has little loss, is the plasmon at 11.68 eV.", "Up to 8 eV, the mean ε₂ of the transitions between bands has local peaks of 15 at 1.6 eV, 17 at 2.8 eV, 21 at 4.0 eV and 19 at 4.8 eV. For light polarised across c, the ε₂ of the transitions between bands first reaches 1 at 0.74 eV. A clear window, in which it stays under 1 just above the plasmon, is looked for only where the plasmon lies under 5 eV.", "At 633 nm, depending on the polarisation, it reflects 31% across c and 40% along c, a contrast of 8 points by the unrounded values.", "Between 0.5 and 5 eV, a small sphere of it in water absorbs with its most prominent peak at 0.97 eV, where its cross-section for each volume is 15 μm² per μm³ and ε is −3.2 + 5.6i for the polarisation that absorbs most. By 5 eV that cross-section has risen further, to 30. The sphere's plasmon needs ε₁ near −3.5 and a small ε₂.", "From 4.77 eV to 5.24 eV, ε₁ is negative for one polarisation and positive for another, and that is the widest of several such stretches. But to count as hyperbolic it has to be larger in size than ε₂ in both, and no such range is 0.05 eV wide. Within that stretch it comes nearest at 4.97 eV, where ε is −4.4 + 17i across c and 4.5 + 18i along c.", "The remaining notes are on the crystal's structure and ground state.", "The crystal lies 6 meV per atom above another structure of this formula, one from OQMD in space group P4/nmm."]}, "run_times": {"this_property": ["r²SCAN single point with independent-particle optics (3 atoms, 1,125 k-points, 59 bands, k·p interpolation between the k-points): 37 s on 4 vCPUs (AMD EPYC)."]}}